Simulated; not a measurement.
{"title": "The residual resistivity of Mo (bcc) with O between the sites, 6.0 for each 100 of all its sites", "composition, at.%": {"Mo": 94.3, "O": 5.7}, "the perfect crystal": "Mo (bcc), Im-3m (229)", "series": ["The residual resistivity of Mo (bcc) with O between the sites", "The residual resistivity of Mo (bcc) with defects, about 6 for each 100 of all the crystal's sites", "The residual resistivity of conductors with O between the sites, about 6 for each 100 of all the crystal's sites"], "method": "The Kubo–Greenwood formula, summed by our own script on the levels and velocities of plane-wave PAW DFT in VASP 6.6.1, in r²SCAN, PBEsol and LDA, all on structures that PBEsol relaxed at 520 eV on 2×2×2 k-points. Each method has one self-consistent run on each cell, on 8 other inequivalent k-points, at 400 eV, with a Gaussian smearing of 0.1 eV and the PBE PAW datasets O and Mo. The runs have no spin, and no moments were tried. A periodic cell conducts perfectly by itself, so each one's conductivity, as a mean over directions, was summed with an added scattering rate η of 0.1 to 0.5 eV (a Lorentzian's half width), and fitted to 1/(ρ + aη) + cη. The result is the cells' mean ρ, and the extrapolation is our own. The atoms are at rest, so it leaves out phonons, as well as grain boundaries, surfaces, spin–orbit coupling and localisation beyond the cell.", "structures found by": "Three supercells of different shapes each had 200 Mo sites. In each, 12 O atoms were put at random, but at least 2.45 Å apart, on images of one place. That place is the lowest that the learned potential PET-MAD found for a lone one, by relaxing it from 3 holes and points between neighbours. Each cell was shaken and relaxed on PET-MAD, and PBEsol then relaxed its atoms and its cell. The disorder is frozen in, and wasn't annealed. We didn't calculate whether the crystal would hold so much, or would hold it in this form, so a real film may instead have other defects, clusters or a second phase.", "our tests": "We compared about 680 of our results with about 3 defects for each 100 sites, in PBEsol, with the dilute limit by another method and program, which they needn't match exactly. In hosts with ample carriers, about 530 defects with no spin gave a median of 0.99 times that limit, with four fifths between 0.78 and 1.22 times, and all between 0.3 and 2.5. Another 70 weak scatterers, whose limit is under 5 µΩ·cm, gave 0.8 to 2.3 times, and 34 that were run with spin 0.2 to 1.9. In semimetals and other hosts with few carriers, 46 gave 0.1 to 3.3 times. That leaves out the cases that we call unresolved and ten whose guests lay in another place, and no larger amount was compared. The functionals share these errors, so their spread is no bound on them.", "lab check": "This method narrowly passed its lab check on crystals. r²SCAN (or PBEsol, for three with moments) was off by a factor of 1.32 on average, where our limit for passing is 1.35, against the measured residual resistivities of 21 crystals with 2 to 26% of vacancies or solutes. It gave 0.6 to 1.3 times the measured value, but 3.5 times for one nitride whose perfect crystal is unstable. It put in the right order all ten pairs that differ only in amount, and whose measured values differ by over 20%. None had interstitials or exchanged atoms, and none was of NiAl, TiN, Ru, Mo, Rh or Ir.", "doubts": ["Some of these results are doubtful; see the notes after them."], "results": {"r²SCAN": {"the residual resistivity, in µΩ·cm": 44.6, "the same from each cell alone, µΩ·cm": [44.6, 42.4, 46.7], "the same from η of 0.2 to 0.6 eV, µΩ·cm": 45.6, "the same for the perfect crystal, which should give zero, µΩ·cm": 0.1, "states at the Fermi level, per eV and atom": 0.6, "the perfect crystal's states there": 0.52}, "PBEsol": {"the residual resistivity, in µΩ·cm": 42.8, "the same from each cell alone, µΩ·cm": [42.0, 41.4, 45.1], "the same from η of 0.2 to 0.6 eV, µΩ·cm": 43.7, "the same for the perfect crystal, which should give zero, µΩ·cm": 0.1, "states at the Fermi level, per eV and atom": 0.65, "the perfect crystal's states there": 0.57}, "LDA": {"the residual resistivity, in µΩ·cm": 42.1, "the same from each cell alone, µΩ·cm": [41.2, 40.6, 44.4], "the same from η of 0.2 to 0.6 eV, µΩ·cm": 43.0, "the same for the perfect crystal, which should give zero, µΩ·cm": 0.1, "states at the Fermi level, per eV and atom": 0.65, "the perfect crystal's states there": 0.57}}, "the methods' range, as % of their mean": 6, "the resistivity over the number of defects for each 100 of all the sites, µΩ·cm": {"r²SCAN": 7.4, "PBEsol": 7.1, "LDA": 7.0}, "each element's rough share of the states at the Fermi level within the atoms' spheres, in r²SCAN, %": {"Mo": 99, "O": 1}, "the relaxed cells, in PBEsol": {"density, g/cm³": 10.2, "the perfect crystal's density, g/cm³": 10.5, "swelling over the perfect crystal with as many sites, % by volume (unsure by 0.5 points or more)": 3.3, "a guest's mean number of host atoms within 1.25 times its distance from the second nearest": {"Mo": 5.1}, "the largest principal strain of any cell against the perfect crystal, at equal volumes, % (unsure by up to 2 points)": 0.7, "rms move of the atoms from their sites, Å": 0.15, "shortest and typical distance from an atom of the first element to the nearest of the second, Å": {"O–O": [2.33, 3.38], "O–Mo": [1.94, 1.97], "Mo–Mo": [2.36, 2.62]}}, "the first cell": {"vectors, Å": [[-3.158, -6.301, -12.62], [3.153, -12.605, 6.313], [-14.222, -1.582, 4.739]], "atoms, Å": [["O", -3.02, -12.78, 1.61], ["O", -4.78, -9.04, -9.66], ["O", -1.45, -6.25, 1.42], ["O", -1.99, -7.72, -6.22], ["O", -7.81, -12.63, 8.12], ["O", -6.54, -6.18, 4.76], ["O", -12.72, -7.71, -1.7], ["O", -11.08, -3.49, 0.12], ["O", -0.2, -7.89, -2.67], ["O", -9.19, -11.13, 6.61], ["O", -4.66, -14.06, -3.16], ["O", -7.89, -12.76, 0.02], ["Mo", -9.47, -18.88, -3.09], ["Mo", -7.89, -17.28, -4.65], ["Mo", -6.35, -15.75, -6.32], ["Mo", -6.36, -18.89, -3.08], ["Mo", -4.75, -17.31, -4.72], ["Mo", -3.14, -15.76, -6.37], ["Mo", -1.56, -14.18, -7.95], ["Mo", -1.61, -17.28, -4.75], ["Mo", -14.2, -14.14, -4.75], ["Mo", -12.63, -12.52, -6.28], ["Mo", -14.21, -17.34, -1.62], ["Mo", -12.65, -15.7, -3.13], ["Mo", -11.04, -14.05, -4.66], ["Mo", -9.42, -12.59, -5.92], ["Mo", -7.96, -11.02, -7.84], ["Mo", -6.69, -9.5, -9.35], ["Mo", -4.74, -7.68, -11.15], ["Mo", -12.66, -18.89, -0.04], ["Mo", -11.07, -17.3, -1.55], ["Mo", -9.42, -15.67, -3.05], ["Mo", -7.86, -14.15, -4.66], ["Mo", -6.32, -12.58, -6.33], ["Mo", -4.76, -11.07, -7.87], ["Mo", -2.85, -9.5, -9.5], ["Mo", -7.91, -17.32, -1.52], ["Mo", -6.35, -15.77, -3.1], ["Mo", -4.74, -14.19, -5.12], ["Mo", -3.16, -12.59, -6.42], ["Mo", -1.55, -11.04, -7.93], ["Mo", -4.78, -17.34, -1.54], ["Mo", -3.16, -15.76, -3.19], ["Mo", -1.59, -14.19, -4.81], ["Mo", -0.02, -15.78, -3.2], ["Mo", -15.77, -9.42, -6.41], ["Mo", -14.22, -7.89, -7.89], ["Mo", -14.12, -11.0, -4.76], ["Mo", -12.63, -9.41, -6.32], ["Mo", -11.08, -7.85, -7.85], ["Mo", -14.24, -14.2, -1.6], ["Mo", -12.65, -12.56, -3.12], ["Mo", -11.05, -10.95, -4.68], ["Mo", -9.49, -9.42, -6.26], ["Mo", -7.97, -7.84, -7.83], ["Mo", -6.39, -6.26, -9.45], ["Mo", -12.68, -15.77, -0.03], ["Mo", -11.08, -14.17, -1.56], ["Mo", -9.47, -12.57, -3.0], ["Mo", -7.86, -11.02, -4.65], ["Mo", -6.35, -9.44, -6.31], ["Mo", -4.83, -7.84, -7.89], ["Mo", -3.17, -6.25, -9.51], ["Mo", -11.09, -17.35, 1.56], ["Mo", -9.52, -15.77, 0.04], ["Mo", -7.89, -14.21, -1.51], ["Mo", -6.27, -12.59, -3.14], ["Mo", -4.74, -11.01, -4.79], ["Mo", -3.22, -9.47, -6.32], ["Mo", -15.76, -9.46, -3.44], ["Mo", -7.93, -17.33, 1.6], ["Mo", -6.32, -15.8, 0.11], ["Mo", -4.77, -14.31, -1.22], ["Mo", -3.13, -12.6, -3.29], ["Mo", -1.6, -11.07, -4.8], ["Mo", -3.16, -15.82, 0.04], ["Mo", -1.59, -14.24, -1.61], ["Mo", -0.03, -12.72, -3.2], ["Mo", -0.07, -15.79, -0.01], ["Mo", -14.23, -7.85, -4.8], ["Mo", -12.65, -6.29, -6.3], ["Mo", -14.18, -11.07, -1.59], ["Mo", -12.65, -9.41, -3.18], ["Mo", -11.04, -7.85, -4.73], ["Mo", -9.5, -6.29, -6.27], ["Mo", -12.74, -12.67, -0.03], ["Mo", -11.07, -10.99, -1.56], ["Mo", -9.43, -9.46, -3.11], ["Mo", -7.89, -7.88, -4.71], ["Mo", -6.36, -6.31, -6.3], ["Mo", -4.8, -4.72, -7.93], ["Mo", -12.71, -15.83, 3.11], ["Mo", -11.12, -14.23, 1.6], ["Mo", -9.84, -12.58, 0.09], ["Mo", -7.86, -11.04, -1.56], ["Mo", -6.32, -9.46, -3.14], ["Mo", -4.78, -7.89, -4.68], ["Mo", -3.36, -6.24, -6.32], ["Mo", -9.52, -15.8, 3.15], ["Mo", -7.91, -14.22, 1.61], ["Mo", -5.96, -12.56, 0.11], ["Mo", -4.73, -11.0, -1.6], ["Mo", -3.2, -9.51, -3.16], ["Mo", -1.51, -7.95, -4.32], ["Mo", -6.34, -15.76, 3.19], ["Mo", -4.73, -14.21, 1.73], ["Mo", -3.07, -12.59, -0.34], ["Mo", -1.58, -11.07, -1.63], ["Mo", -14.18, -11.37, 1.53], ["Mo", -1.6, -14.27, 1.6], ["Mo", -0.01, -12.66, -0.04], ["Mo", 1.42, -14.2, 1.56], ["Mo", -15.86, -6.32, -3.22], ["Mo", -14.65, -7.95, -1.53], ["Mo", -12.65, -6.28, -3.19], ["Mo", -12.59, -9.54, -0.01], ["Mo", -10.75, -7.9, -1.54], ["Mo", -9.47, -6.3, -3.15], ["Mo", -7.91, -4.74, -4.7], ["Mo", -12.66, -12.66, 3.15], ["Mo", -11.13, -11.03, 1.58], ["Mo", -9.44, -9.48, 0.05], ["Mo", -7.8, -7.91, -1.57], ["Mo", -6.32, -6.32, -3.17], ["Mo", -4.78, -4.74, -4.71], ["Mo", -11.18, -14.25, 4.68], ["Mo", -9.51, -12.63, 3.19], ["Mo", -7.92, -11.03, 1.68], ["Mo", -6.28, -9.48, 0.04], ["Mo", -4.74, -7.89, -1.57], ["Mo", -3.2, -6.27, -3.12], ["Mo", -1.67, -4.69, -4.7], ["Mo", -9.88, -15.89, 6.23], ["Mo", -7.92, -14.19, 4.67], ["Mo", -6.34, -12.6, 3.25], ["Mo", -4.74, -10.99, 1.67], ["Mo", -3.18, -9.53, 0.01], ["Mo", -1.76, -7.92, -1.42], ["Mo", -4.74, -14.17, 4.82], ["Mo", -3.19, -12.56, 3.55], ["Mo", -1.57, -11.17, 1.59], ["Mo", 0.01, -9.53, 0.03], ["Mo", -1.59, -14.18, 4.77], ["Mo", -0.01, -12.6, 3.21], ["Mo", 1.54, -11.08, 1.57], ["Mo", -14.37, -4.79, -1.62], ["Mo", -14.19, -7.57, 1.58], ["Mo", -12.7, -6.34, -0.04], ["Mo", -11.04, -4.75, -1.62], ["Mo", -12.6, -9.45, 3.18], ["Mo", -11.04, -7.92, 1.57], ["Mo", -9.4, -6.35, -0.01], ["Mo", -7.85, -4.76, -1.58], ["Mo", -6.32, -3.18, -3.09], ["Mo", -11.13, -11.02, 4.68], ["Mo", -9.47, -9.47, 3.18], ["Mo", -7.88, -7.92, 1.56], ["Mo", -6.27, -6.33, -0.09], ["Mo", -4.73, -4.74, -1.57], ["Mo", -3.19, -3.14, -3.13], ["Mo", -11.15, -14.21, 7.89], ["Mo", -9.67, -13.01, 6.17], ["Mo", -7.93, -11.03, 4.8], ["Mo", -6.34, -9.5, 3.18], ["Mo", -4.71, -7.91, 1.55], ["Mo", -3.14, -6.27, 0.02], ["Mo", -1.6, -4.68, -1.54], ["Mo", -7.98, -14.55, 7.79], ["Mo", -6.29, -12.62, 6.35], ["Mo", -4.8, -11.02, 4.85], ["Mo", -3.19, -9.48, 3.22], ["Mo", -1.59, -8.22, 1.59], ["Mo", 0.07, -6.26, 0.0], ["Mo", -3.17, -12.58, 6.46], ["Mo", -1.58, -11.0, 4.77], ["Mo", 0.03, -9.49, 3.14], ["Mo", -0.02, -12.57, 6.33], ["Mo", 1.6, -11.01, 4.71], ["Mo", -14.29, -4.68, 1.6], ["Mo", -12.62, -6.29, 3.15], ["Mo", -11.06, -4.88, 1.62], ["Mo", -9.13, -3.16, 0.01], ["Mo", -12.61, -9.49, 6.29], ["Mo", -11.06, -7.86, 4.7], ["Mo", -9.49, -6.32, 3.13], ["Mo", -7.88, -4.75, 1.58], ["Mo", -6.22, -3.15, 0.03], ["Mo", -11.05, -11.04, 7.84], ["Mo", -9.48, -9.18, 6.28], ["Mo", -7.91, -7.84, 4.74], ["Mo", -6.28, -6.36, 2.82], ["Mo", -4.77, -4.71, 1.55], ["Mo", -3.19, -3.1, -0.01], ["Mo", -1.62, -1.54, -1.58], ["Mo", -9.48, -12.63, 9.48], ["Mo", -7.77, -10.66, 8.0], ["Mo", -6.3, -9.36, 6.36], ["Mo", -4.69, -7.89, 4.72], ["Mo", -3.23, -6.32, 3.19], ["Mo", -1.65, -4.32, 1.64], ["Mo", 0.03, -3.11, -0.02], ["Mo", -1.57, -7.87, 4.59], ["Mo", 0.05, -6.3, 3.09], ["Mo", -12.69, -3.17, 3.14], ["Mo", -12.57, -6.3, 6.27], ["Mo", -11.04, -4.72, 4.72], ["Mo", -9.48, -3.16, 3.18], ["Mo", -7.88, -1.56, 1.63], ["Mo", -7.95, -4.66, 4.75], ["Mo", -6.41, -3.13, 3.16], ["Mo", -4.77, -1.52, 1.6], ["Mo", -11.08, -14.14, 11.01]]}, "notes_on_the_results": {"doubts": ["A relaxation stopped early, with forces of up to 0.17 eV/Å and pressures of up to 0.1 GPa."]}, "run_times": ["relaxations with the learned potential PET-MAD, and not DFT, 5 runs (55 to 212 atoms): 23 to 1,668 s each on 4 vCPUs (AMD EPYC).", "PBEsol relaxation, in VASP, 11 runs (200 to 212 atoms): 837 to 11,524 s each on 32 vCPUs (AMD EPYC, Intel Xeon).", "r²SCAN single point with optical matrix elements, in VASP, 6 runs (200 to 212 atoms): 2,000 to 5,473 s each on 32 vCPUs (AMD EPYC, Intel Xeon).", "PBEsol single point with optical matrix elements, in VASP, 6 runs (200 to 212 atoms): 1,331 to 5,210 s each on 32 vCPUs (AMD EPYC).", "LDA single point with optical matrix elements, in VASP, 6 runs (200 to 212 atoms): 1,107 to 3,003 s each on 32 vCPUs (AMD EPYC, Intel Xeon)."]}